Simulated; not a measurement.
{"formula": "CdInPS", "space_group": "R3m", "property": "point defect", "of": {"defect": "Sn on In's site"}, "method": {"name": "HSE06 supercell at one k-point, with the atoms held where r²SCAN+rVV10 left them after a search in PBEsol, and corrected for its size", "program": "VASP 6.6.1, with our DFT code for the band gap and the permittivities, and pydefect 0.10.1 for the correction"}, "notes": ["Charges from +1 to −1 were calculated, in a supercell of 48 atoms whose images lie 11.0 Å apart. There, at one mean-value k-point, away from Γ, VASP relaxed eleven defect structures with PBEsol, and then, with r²SCAN+rVV10, the best at each charge that the defect held. A relaxation stops, often at its first step in the second functional, once it is predicted to gain under 4 meV more in the first or 8 meV in the second, and that gain is counted. One that runs out of steps may have up to 50 meV left. The size correction (after Kumagai and Oba) uses a static permittivity of 10.6 to 10.8 by axis.", "Only the nearest neighbours are listed, so longer bonds may be left out.", "A shallow level's depth isn't the hybrid's own, since the model takes its mass and permittivity from the study in r²SCAN.", "The remaining notes are on the crystal's structure and ground state.", "The gap in r²SCAN+rVV10 is typically 20 to 30% too narrow, by our tests."], "values": {"host_band_gap_eV": 1.58, "stable_charges": [1, 0], "transition_levels": [{"charges": "+1/0", "above_valence_band_eV": 1.56, "below_conduction_band_eV": 0.01, "kind": "shallow donor"}]}, "structure": {"cell": {"a": 4.148, "c": 20.371}, "sites": [["Cd", "3a", 0, 0, 0], ["In", "3a", 0, 0, 0.4966], ["P", "3a", 0, 0, 0.1242], ["S", "3a", 0, 0, 0.6208]], "relaxed_in": "r²SCAN+rVV10", "starting_structure": "a calculated one, made by putting other elements into a structure from the Materials Project or the Crystallography Open Database and relaxing it with the learned potential PET-OMat"}, "ground_state": {"method": "r²SCAN+rVV10", "program": "our DFT code", "energy_above_hull_meV_per_atom": 12, "magnetic_order": "none"}, "notes_on_the_results": {"notes": ["VASP then ran HSE06 on three of the defect's structures and on the perfect cell, with the atoms held. Those are the states that were stable in r²SCAN or might become so, and the hybrid hasn't tested any other charge. The valence-band top is the perfect cell's highest level, moved by r²SCAN's step from its k-point to the true top, and the gap of 1.6 eV is HSE06's by our DFT code.", "As the Fermi level rises through the gap, the defect's charge goes from +1 to 0. (+1/0) is shallow: no deeper state of its electron was found, and a hydrogen-like model with a calculated band mass of 0.13 free-electron masses binds it by roughly 0.015 eV. No negative state was found to be stable in the gap.", "Counting from the valence-band top, the study from r²SCAN+rVV10's energies, in the same gap, has (+1/0) shallow, about 0.015 eV from the conduction-band bottom by a hydrogen-like model.", "At a charge of +1, it has 1 S at 2.48 Å and 3 P at 2.50 Å, where In had 3 P at 2.52 Å and 1 S at 2.53 Å."], "on_the_method": {"known_error": "Twenty donors' levels were 0.13 eV from measured ones on average, but the eight deeper than 0.1 eV were 0.3 off and the worst 1.2."}}, "run_times": {"this_property": ["Our DFT code, r²SCAN single point, 2 runs (4 atoms): 5 s (108 k-points) and 9 s (392 k-points) on 4 vCPUs (AMD EPYC).", "Our DFT code, r²SCAN single point with band energies, 2 runs (4 atoms, 108 k-points): 5 s (bands at 3 k-points) and 8 s (bands at 68 k-points) on 4 vCPUs (AMD EPYC).", "Our DFT code, HSE06 single point (4 atoms, 196 k-points): 12 s on 16 vCPUs (AMD EPYC).", "Our DFT code, r²SCAN single point with band energies (4 atoms, 196 k-points, bands at 4 k-points): 5 s on 4 vCPUs (AMD EPYC 9R45).", "Our DFT code, r²SCAN DFPT Γ-point phonons, permittivity and Born charges with their ground state (4 atoms, 256 k-points, 864-point k-mesh for the density and further k-points of its own for the field's response): 62 s on 4 vCPUs (Intel Xeon 6975P-C).", "pydefect, finite-size charge corrections, 14 runs: 2 to 3 s each on 4 vCPUs (AMD EPYC), summing to 37 s.", "Its runs, timed or not, include those on the perfect crystal, and the semilocal search for the defect's structures."]}}